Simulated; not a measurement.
{"fragment": "Hf(NH2)Cp2Cl2", "formula": "HfC10H12NCl2", "abbreviations": {"Cp": "cyclopentadienyl, C5H5"}, "face": "HfN(100)", "about": "Part of a network of reactions for the thermal atomic layer deposition of HfN on itself. The slab was cut from the crystal at rev-vdW-DF2's lattice (a = 4.529 Å), and is 6.9 Å thick, with its lowest 50% of atoms held and Hf and N outermost. In rev-vdW-DF2 it had the lowest surface energy of 6 endings with the film's own formula, of 6 low-index faces that aren't polar, each in its smallest cell. In rev-vdW-DF2's tests of this slab with Cl, CO and an adatom, a finer k-mesh than the energies' moved an energy of adsorption by up to 0.02 eV (1.1%), a wider cell (where the site was the same) by 0.01 eV (0.6%), and more held layers by 0.07 eV (3.0%), where the percentages are of those energies' mean size. Its low work function can bring the program's warning of density in the vacuum, but 7.5 Å more vacuum moved the energies of NH₃, NH₂ and Br by at most 0.001 eV (0.1% of their binding). Vibrations are taken on a rigid slab, so by the reduced mass the stretch of a bond to one of its N, other than H's, can be a quarter or more too low.", "method": "Plane-wave PAW DFT. rev-vdW-DF2 made the structures and vibrations, from starts that learned potentials proposed, and r²SCAN+rVV10, optB88-vdW and RPBE are single points on those structures. optB88-vdW is close kin to rev-vdW-DF2, so their agreement shows little, and RPBE has no dispersion, so it binds large fragments too weakly. A star marks what is adsorbed. Each fragment is alone in its cell on a clean face, where a film that grows is crowded and rough. Energies are electronic, with no zero-point energy unless they say so. The slab is Hf60N60, with its lowest 60 atoms held, in a cell of 1.54 nm² by 25 Å, with a dipole correction. Its k-mesh is 2×2 shifted for structures and 3×3 shifted for energies, which are extrapolated from a Gaussian smearing of 0.2 eV. Each energy had a search for lower electronic states. rev-vdW-DF2's also tested for a magnet, and the other methods have spin only where it found one. Free molecules and solids were relaxed in rev-vdW-DF2 too, in cells and meshes of their own, and each method has one cutoff for them and the slab. Atoms count as bonded within 1.22 times the sum of their covalent radii plus 0.1 Å, and hollows of different stacking aren't told apart. Wavenumbers are with the slab held still, so by the reduced mass the stretch of a bond to one of its atoms is too low, by up to about half where that atom is much the lighter.", "search": "The learned potential PET-MAD relaxed 112 starts, which were made by docking it at random sites. It then tried 96 changes to the lowest. Another learned potential relaxed 144 more starts. DFT relaxed 4 of the proposed structures.", "known_errors": ["Against 9 binding energies of H, O and small molecules on Ru, Rh and Ir, derived from measurements, the mean absolute error was 0.33 eV (29% of the mean size) in rev-vdW-DF2, 0.49 (43%) in r²SCAN+rVV10, 0.33 (29%) in optB88-vdW and 0.29 (25%) in RPBE. In rev-vdW-DF2, all of them were too strong. RPBE's error is mostly that of NH₃ and two alkanes, which it binds too weakly or not at all. In rev-vdW-DF2, 7 differences between them of over 0.2 eV (0.61 on average) were 25% off, and 100% had the right sign. So rev-vdW-DF2 missed our pass mark (0.2 eV and 25%, with differences under 50% off and 85% right in sign). Trends between faces are barely tested. No measured case had a halogen, a precursor or a large ligand, or was on Mo or a compound.", "In all 26 whole reactions that were checked against tabulated enthalpies (of metal halides, carbonyls and RuO₄), all four methods put the way from the gaseous precursor to the film too far uphill, by a mean 1.6 to 1.9 eV a molecule (47% to 57% of the mean size). Their spread doesn't show this error, and how it's shared among the steps is unknown.", "A random 75 early fragments were searched again, about three times as hard and from another seed. In rev-vdW-DF2 that found a state over 0.1 eV lower (3% of a mean formation energy) in 6 of them, by at most 0.8 eV. The larger ones among them had had about 50 to 65 starts on PET-MAD, where later ones have 112."], "first_starts_that_became_something_else_on_PET-MAD": {"Hf(NH2)Cp2Cl* + Cl*": 79, "Hf(NH2)CpCl2* + (Cp)*": 12, "HfCp2Cl2* + NH2*": 3, "Hf(cyclo[CH(NH2)CHCHCHCH])CpCl* + Cl*": 1, "others": 2}, "formation_energy_eV": {"reaction": "Hf(solid) + 10 CH4(g) + 2 HCl(g) + NH3(g) → Hf(NH2)Cp2Cl2* + 16.5 H2(g)", "r²SCAN+rVV10": 3.21, "optB88-vdW": 2.41, "RPBE": 7.37, "signs": "agree"}, "in_rev-vdW-DF2": {"bonded": "Hf to 2 Hf; C to 2 Hf; C to 1 Hf (×2); Cl to 1 Hf (×2); N to 1 Hf", "bonds_to_the_slab_Å": {"Hf1–Hf(s)": [3.44, 3.69], "C12–Hf(s)": [2.44, 2.74], "C18–Hf(s)": [2.52], "C20–Hf(s)": [2.31], "Cl22–Hf(s)": [2.63], "Cl23–Hf(s)": [2.6], "N24–Hf(s)": [2.27]}, "own_bonds_Å": {"Hf1–C2": 2.51, "Hf1–C4": 2.47, "C2–C4": 1.42, "Hf1–C6": 2.51, "C4–C6": 1.43, "Hf1–C8": 2.59, "C6–C8": 1.42, "Hf1–C10": 2.6, "C2–C10": 1.42, "C8–C10": 1.41, "C12–C14": 1.47, "C14–C16": 1.4, "C16–C18": 1.46, "Hf1–C20": 2.47, "C12–C20": 1.55, "C18–C20": 1.54, "Hf1–H21": 2.13, "Hf1–Cl22": 2.57, "Hf1–Cl23": 2.63, "Hf1–N24": 2.21}, "bader_charge_e": -2.0, "bader_charges_e": {"Hf1": 2.11, "C2": -0.15, "C4": -0.18, "C6": -0.18, "C8": -0.12, "C10": -0.12, "C12": -0.33, "C14": -0.18, "C16": -0.15, "C18": -0.3, "C20": -0.55, "Cl22": -0.72, "Cl23": -0.72, "N24": -1.29}, "work_function_eV": {"clean": 2.87, "with_it": 2.94}, "d_band_centre_of_the_bonded_atoms_when_clean_eV": 1.44, "moment_of_the_cell_μB": 0.29, "largest_move_of_a_slab_atom_Å": 0.28, "wavenumbers_cm-1": "47 52 55 69 78 93 106 122 123 155 158 178 193 207 212 216 221 235 247 261 271 354 393 459 476 538 561 587 594 607 639 694 717 754 768 781 783 789 800 804 828 834 845 860 893 901 961 985 1003 1006 1013 1045 1058 1061 1123 1152 1188 1251 1270 1307 1357 1367 1390 1427 1431 1478 2715 2964 2967 3061 3079 3121 3132 3141 3150 3166 3302 3371", "poses_and_their_eV_above_it_on_the_structures_mesh": [["Hf to 2 Hf; C to 2 Hf; C to 1 Hf (×2); Cl to 1 Hf (×2); N to 1 Hf", 0.0], ["C to 1 Hf; H to 1 Hf; Cl to 1 Hf (×2); N to 1 Hf", 0.29]], "structure_Å": "Hf1 0.00 0.00 2.98; C2 0.99 0.34 5.27; H3 1.94 0.87 5.31; C4 -0.30 0.94 5.24; H5 -0.51 2.00 5.31; C6 -1.26 -0.11 5.15; H7 -2.35 0.01 5.11; C8 -0.56 -1.34 5.13; H9 -1.02 -2.33 5.05; C10 0.82 -1.07 5.21; H11 1.62 -1.80 5.19; C12 -2.14 2.88 2.11; H13 -1.36 3.51 2.56; C14 -3.55 3.19 2.38; H15 -3.92 4.18 2.66; C16 -4.29 2.00 2.45; H17 -5.34 1.94 2.75; C18 -3.42 0.85 2.23; H19 -3.66 -0.10 2.71; C20 -1.97 1.36 2.35; H21 -1.63 1.29 3.42; Cl22 1.46 2.07 2.56; Cl23 2.29 -1.22 2.54; N24 -0.77 -1.93 2.24; H25 -0.23 -2.72 2.63; H26 -1.74 -2.10 2.51; Hf(s) -1.50 1.13 0.10; Hf(s) -0.66 -2.04 -0.02; Hf(s) -2.23 4.12 0.01; Hf(s) -4.50 0.32 0.02; Hf(s) 1.68 1.86 -0.05; Hf(s) 2.48 -1.28 -0.05"}, "notes_on_the_results": {"doubts": ["It has a ring that lies on the slab, and holds its Hf by only one carbon, so it's well on the way to splitting."]}, "run_times": ["a search for a fragment's poses with the learned potential PET-MAD (146 atoms): 1,836 s on 16 vCPUs (AMD EPYC).", "relaxations with a learned potential, and not DFT (146 atoms): 52 s on one shared H100.", "rev-vdW-DF2 relaxation of a slab, 5 runs (120 to 146 atoms): 125 to 3,133 s each on 16 vCPUs (AMD EPYC, Intel Xeon).", "a run of the DFT code that needed more memory (120 atoms): 1,107 s on 16 vCPUs (Intel Xeon).", "rev-vdW-DF2 single point on a slab, with a search for lower electronic states, 2 runs (120 to 146 atoms): 928 to 1,169 s each on 32 vCPUs (AMD EPYC).", "r²SCAN+rVV10 single point on a slab, with a search for lower electronic states (120 atoms): 899 s on 16 vCPUs (Intel Xeon).", "optB88-vdW single point on a slab, with a search for lower electronic states (120 atoms): 219 s on 16 vCPUs (AMD EPYC).", "RPBE single point on a slab, with a search for lower electronic states (120 atoms): 162 s on 16 vCPUs (AMD EPYC).", "rev-vdW-DF2 single point on a slab, with a search for lower electronic states (120 atoms): 70 s on 16 vCPUs (AMD EPYC).", "rev-vdW-DF2 force constants of an adsorbate by finite differences in the DFT code, 5 runs (146 atoms): 2,362 to 3,485 s each on 16 vCPUs (AMD EPYC).", "r²SCAN+rVV10 single point on a slab, with a search for lower electronic states (146 atoms): 1,266 s on 32 vCPUs (Intel Xeon).", "optB88-vdW single point on a slab, with a search for lower electronic states (146 atoms): 591 s on 32 vCPUs (AMD EPYC).", "RPBE single point on a slab, with a search for lower electronic states (146 atoms): 477 s on 32 vCPUs (AMD EPYC)."]}